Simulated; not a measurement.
{"formula": "Ba2La2CoTe2O12", "space_group": "R-3", "property": "refractive index and optical absorption", "method": {"name": "r²SCAN+U by independent particles, moved to HSE06's gap, without excitons, local fields, phonons or spin–orbit coupling", "program": "dft", "known_error": "We have no test on magnets, and in our tests on 54 other crystals with direct gaps over 1.2 eV, it missed the refractive index measured below the gap by 3% on average."}, "notes": ["In a magnet one shift for all transitions is crude, and those within an ion's own shell, which colour many such crystals, are missing. If p, d or f levels of Te form a band edge, spin–orbit coupling mixes them, which can brighten a weak or forbidden transition, though not one that parity forbids, and can shrink the spread between polarisations. r²SCAN+U misplaces the f levels of La, so the transitions from or to them are unreliable.", "The onsets share the error of HSE06's gap. In our tests on 44 magnetic insulators of 3d metals, HSE06 missed the measured gap, mostly an edge of absorption, by 0.7 eV on average, and was usually too wide.", "The remaining notes are on the crystal's structure and ground state.", "In our tests on oxides, the gap in r²SCAN with a U missed measured ones by 0.5 eV on average, and was about as often too wide as too narrow.", "r²SCAN+U can choose the wrong magnetic order, or give one to a crystal that really has none."], "caution": "Some of these results are doubtful; see the notes after them.", "structure": {"cell": {"a": 5.721, "c": 27.725}, "sites": [["Ba", "6c", 0, 0, 0.1367], ["La", "6c", 0, 0, 0.2894], ["Co", "3a", 0, 0, 0], ["Te", "6c", 0, 0, 0.4147], ["O", "18f", -0.0042, 0.4576, 0.8846], ["O", "18f", 0.0289, 0.5768, 0.2958]], "relaxed_in": "r²SCAN+U (U = 2.3 eV on Co)", "starting_structure": "a calculated one from the Open Quantum Materials Database"}, "values": {"refractive_index_at_long_wavelengths": 2.0, "electronic_permittivity": 4.0, "refractive_index_at_589_nm": 2.04, "refractive_index_at_589_nm_by_polarisation": {"across c": 2.06, "along c": 2.01}, "birefringence_at_long_wavelengths": 0.047, "birefringence_at_589_nm": 0.051, "abbe_number": 37, "onset_of_direct_absorption_at_1_per_μm_eV": 4.76, "onset_above_band_gap_eV": 0.75, "onset_of_direct_absorption_at_10_per_μm_eV": 5.09, "direct_absorption_at_589_nm_per_μm": 0, "efficiency_of_an_ideal_solar_cell_0.5_μm_thick_by_direct_absorption_percent": 0.0}, "ground_state": {"method": "r²SCAN+U", "program": "dft", "energy_above_hull_meV_per_atom": 0, "magnetic_order": "antiferromagnetic"}, "notes_on_the_results": {"notes": ["Every transition is moved up by 0.82 eV, which makes the least direct gap 4.05 eV, as in HSE06. The band gap in HSE06 is 4.01 eV, and without phonons nothing is absorbed between the two.", "The transition across r²SCAN+U's least direct gap is forbidden or nearly so: its Kane energy 2|p|²/m is under 0.01 eV. The first transition at that point whose mean Kane energy is 1 eV or more lies 1.19 eV higher.", "Direct absorption that is under 1 per μm, but can still matter in a thick piece, begins at the least direct gap of 4.05 eV.", "Some polarisation reaches 1 per μm at 4.60 eV, and at 4.81 eV all of them do, a spread of 0.21 eV. By axis, it is first reached at 4.63 eV across c and 4.78 eV along c.", "Up to 11 eV, the mean ε₂, smoothed, has peaks of 2.6 at 6.6 eV and 6.4 at 10.2 eV.", "The order of its spins splits polarisations that the given structure makes alike, so the spread of the onsets is unsure, and the birefringence may owe something to that order."]}, "run_times": {"this_property": ["HSE06 single point (38 atoms, 12 k-points, spin-polarised): 32 min on 16 vCPUs (AMD EPYC).", "r²SCAN+U single point with independent-particle optics, 2 runs (38 atoms, 100 k-points, spin-polarised): 6.7 min (1 k-point for the optics, 137 empty bands) and 81 min (191 empty bands) on 16 vCPUs.", "Together these used 32 vCPU-hours."]}}